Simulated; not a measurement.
{"formula": "LaZnSbO", "space_group": "P4/nmm", "property": "point defect", "of": {"defect": "C on Sb's site"}, "method": {"name": "HSE06 supercell at one k-point, with the atoms held where r²SCAN left them after a search in PBEsol, and corrected for its size", "program": "VASP 6.6.1, with our DFT code for the band gap and the permittivities, and pydefect 0.10.1 for the correction"}, "notes": ["Charges from +1 to −1 were calculated, in a supercell of 48 atoms whose images lie 9.5 Å apart. There, at one mean-value k-point, away from Γ, VASP relaxed eight defect structures with PBEsol, and then, with r²SCAN, the best at each charge that the defect held. A relaxation stops, often at its first step in the second functional, once it is predicted to gain under 4 meV more in the first or 8 meV in the second, and that gain is counted. One that runs out of steps may have up to 50 meV left. The size correction (after Kumagai and Oba) uses a static permittivity of 24 to 26 by axis, from our DFT code's perturbation theory with r²SCAN. That functional gives this crystal a direct gap of only 0.20 eV, so the permittivity is a rough one, from a coarse k-mesh that avoids the points of high symmetry.", "Only the nearest neighbours are listed, so longer bonds may be left out.", "A shallow level's depth isn't the hybrid's own, since the model takes its mass and permittivity from the study in r²SCAN.", "The remaining notes are on the crystal's structure and ground state.", "With spin–orbit coupling a gap in r²SCAN is usually too narrow, so it needn't be nearer the real one than the gap without."], "caution": "Some of these results are doubtful; see the notes after them.", "structure": {"origin_choice": 2, "cell": {"a": 4.228, "c": 9.602}, "sites": [["La", "2c", 0.25, 0.25, 0.3796], ["Zn", "2a", 0.75, 0.25, 0], ["Sb", "2c", 0.25, 0.25, 0.8226], ["O", "2b", 0.75, 0.25, 0.5]], "relaxed_in": "r²SCAN", "starting_structure": "a calculated one from the Materials Project"}, "values": {"host_band_gap_eV": 0.58, "stable_charges": [0, -1], "transition_levels": [{"charges": "0/-1", "above_valence_band_eV": 0.01, "below_conduction_band_eV": 0.57, "kind": "shallow acceptor"}]}, "ground_state": {"method": "r²SCAN", "program": "our DFT code", "energy_above_hull_meV_per_atom": 0, "magnetic_order": "none"}, "notes_on_the_results": {"notes": ["VASP then ran HSE06 on two of the defect's structures and on the perfect cell, with the atoms held. Those are the states that were stable in r²SCAN or might become so, and the hybrid hasn't tested any other charge. The valence-band top is the perfect cell's highest level, moved by r²SCAN's step from its k-point to the true top, and the gap of 0.6 eV is HSE06's by our DFT code. Spin–orbit coupling is left out, and may narrow that gap by up to a few tenths of an eV.", "As the Fermi level rises through the gap, the defect's charge goes from 0 to −1. (0/−1) is shallow: no deeper state of its hole was found, and a hydrogen-like model with a calculated band mass of 0.55 free-electron masses binds it by roughly 0.012 eV. No positive state was found to be stable in the gap.", "Counting from the valence-band top, the study from r²SCAN's energies, in the same gap, has (0/−1) shallow, about 0.012 eV from the valence-band top by a hydrogen-like model.", "At a charge of −1, it has 4 Zn at 2.13 Å and 4 La at 3.56 to 3.63 Å, where Sb had 4 Zn at 2.71 Å and 4 La at 3.56 Å.", "In HSE06 some of the charge is in a band at a charge of 0, so that state is left out.", "These further numbers aren't settled. A state at a charge of 0 isn't counted, since some of the charge is in a band. If it is counted, then by HSE06's own states, at 0 and −1, (0/−1) lies 0.14 eV above the valence-band top. The energy of so spread a hole depends on the cell. At its one k-point, the perfect crystal's highest filled level lies 0.12 eV below the valence-band top, and the hole gains up to 0.13 eV by exchange with itself.", "The remaining notes are on the crystal's structure and ground state.", "In r²SCAN, a gap as narrow as this crystal's is often half the real one, or less."], "on_the_method": {"known_error": "Only two deep acceptors' levels were checked, which were 0.06 and 0.13 eV deeper than measured."}}, "run_times": {"this_property": ["Our DFT code, r²SCAN single point (8 atoms, 64 k-points): 8 s on 4 vCPUs (Intel Xeon).", "Our DFT code, HSE06 single point (8 atoms, 147 k-points): 2.0 min on 16 vCPUs (Intel Xeon).", "Our DFT code, HSE06 single point with band energies, 5 runs (8 atoms, 147 k-points): from 2.5 min (bands at 5 k-points) to 4.9 min (bands at 9 k-points) on 16 vCPUs (Intel Xeon), summing to 19 min.", "Our DFT code, r²SCAN single point with band energies (8 atoms, 147 k-points, bands at 4 k-points): 11 s on 4 vCPUs (Intel Xeon).", "Our DFT code, r²SCAN DFPT permittivity and Born charges with their ground state (8 atoms, 75 k-points): 5.6 min on 4 vCPUs (Intel Xeon).", "Our DFT code, r²SCAN DFPT Γ-point phonons with their ground state (8 atoms, 75 k-points): 6.2 min on 16 vCPUs (Intel Xeon).", "pydefect, finite-size charge corrections, 8 runs: 2 to 3 s each on 4 vCPUs (AMD EPYC), summing to 20 s.", "Its runs, timed or not, include those on the perfect crystal, and the semilocal search for the defect's structures."]}}